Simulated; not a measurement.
{"formula": "NbVGa", "space_group": "Imma", "property": "orbital make-up of the electronic states", "method": {"name": "r²SCAN, with Löwdin's projections of the states", "program": "our DFT code", "known_error": "In our tests on 61 crystals, our DFT code and VASP agreed within 0.05 eV on a centre and 1 point on a share nine times in ten, but another choice of orbitals often changes a share by 10 to 60% of itself, and typically moves a centre by 0.1 eV, or by 0.3 for an early metal's d and 0.7 for a metal's p."}, "notes": ["Our DFT code projects the states on free atoms' orbitals, made orthogonal by Löwdin's method, and our own script averages over energy, so counts and shares are approximate.", "A shell's centre is the mean energy of the middle 80% of its filled states, over all its element's atoms, and its marks are the means around their 10% and 90% points. Its count includes its share of the bonds, so a formally empty shell has one too.", "Energies are from the Fermi level, and states are counted down to −17 eV. A shell may have gaps between its marks, so its centre is a mean and needn't be a level. Weight in a distant band can pull a mark far out, and the centre too.", "Densities of states are of both spins, and are converged to about 5%, except beside narrow peaks and in dips. Those at the Fermi level are averaged over about 0.1 eV, so beside a steep edge they take in its tail.", "The rest of the states lies in shells that aren't named, such as most elements' outer s, or in no orbital, as between the atoms. Most metals' empty p shells aren't projected on, so their neighbours' counts and shares take in part of that weight."], "caution": "The crystal's structure or ground state is in some doubt; see the notes after the results.", "values": {"filled_shells": {"Nb 4d": {"electrons_per_atom": 4.2, "centre_eV": -1.79, "lower_mark_eV": -4.4, "upper_mark_eV": -0.5}, "V 3d": {"electrons_per_atom": 3.9, "centre_eV": -1.51, "lower_mark_eV": -3.5, "upper_mark_eV": -0.4}, "Ga 4s": {"electrons_per_atom": 1.0, "centre_eV": -7.26, "lower_mark_eV": -9.3, "upper_mark_eV": -3.0}, "Ga 4p": {"electrons_per_atom": 2.5, "centre_eV": -3.15, "lower_mark_eV": -6.7, "upper_mark_eV": -1.1}}, "states_at_the_fermi_level_per_eV_per_atom": 0.63, "mean_states_per_eV_per_atom_in_ranges_from_the_fermi_level": {"−1.5 to 0 eV": 1.07, "−0.3 to 0 eV": 0.62, "0 to 0.3 eV": 0.72, "0 to 1.5 eV": 0.74}, "shares_at_the_fermi_level_percent": {"Nb 4d": 45, "V 3d": 40, "Ga 4p": 6, "Ga 4s": 1, "the rest": 8}, "states_at_the_fermi_level_per_eV_per_atom_of_its_element": {"Nb 4d": 0.85, "V 3d": 0.76, "Ga 4s": 0.012, "Ga 4p": 0.12}}, "structure": {"cell": {"a": 4.909, "b": 5.134, "c": 7.293}, "sites": [["Nb", "4e", 0, 0.25, 0.6271], ["V", "4c", 0.25, 0.25, 0.25], ["Ga", "4a", 0, 0, 0]], "relaxed_in": "r²SCAN", "starting_structure": "a calculated one from the Alexandria database"}, "ground_state": {"method": "r²SCAN", "program": "our DFT code", "energy_above_hull_meV_per_atom": 73, "magnetic_order": "antiferromagnetic"}, "notes_on_the_results": {"notes": ["Within 1.5 eV of the Fermi level the density of states, per eV and atom and averaged over about 0.1 eV, is highest (1.62) at −1.30 eV. It stays above half of that from −2.48 to −0.28 eV, which reaches beyond those 1.5 eV. Within 1.5 eV of the Fermi level it is lowest (0.55) at +0.65 eV.", "The remaining notes are on the crystal's structure and ground state.", "DFT often gives a metal weak moments that the real one lacks, so this one's may not be real."]}, "run_times": {"this_property": ["Our DFT code, r²SCAN single point with density of states (12 atoms, 245 k-points, 1,638-point k-mesh for the density of states, spin-polarised): 37 s on 16 vCPUs (AMD EPYC)."]}}